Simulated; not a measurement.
{"formula": "MgRuSn4", "space_group": "I4/mcm", "property": "a calculation that gave no result", "of": {"calculation": "the Boltzmann equation for a metal", "settings": {"spin-orbit": true, "functional": "PBEsol"}}, "method": {"name": "An attempt at harmonic phonons and their coupling to the electrons by linear response in PBEsol, with spin–orbit coupling, and then at the Boltzmann equation", "program": "dft"}, "structure": {"cell": {"a": 6.779, "c": 11.301}, "sites": [["Mg", "4c", 0, 0, 0], ["Ru", "4a", 0, 0, 0.25], ["Sn", "16l", 0.1546, 0.6546, 0.1398]], "relaxed_in": "r²SCAN", "starting_structure": "a measured one from the Crystallography Open Database"}, "ground_state": {"method": "r²SCAN", "program": "dft", "energy_above_hull_meV_per_atom": 0, "magnetic_order": "none"}, "notes_on_the_results": {"notes": ["No value is given. The calculation needed more memory than a run is given here. For the linear response, the crystal was first relaxed again in PBEsol, where its volume is 1.7% smaller. The second relaxation has no spin–orbit coupling."]}, "run_times": {"this_calculation": ["PBEsol single point, 2 runs (12 atoms): 4 s (32 k-points) and 26 s (432 k-points) on 4 vCPUs (Intel Xeon).", "PBEsol relaxation (12 atoms, 144 k-points, 6 steps): 26 s on 4 vCPUs (Intel Xeon).", "PBEsol+SOC DFPT electron–phonon coupling with its ground state, Boltzmann resistivity and Eliashberg equations, out of memory (12 atoms, 243 k-points, 9-point q-mesh): 34 min on 60 vCPUs (Intel Xeon).", "PBEsol+SOC DFPT electron–phonon coupling with its ground state, Boltzmann resistivity and Eliashberg equations, out of memory (12 atoms, 243 k-points, 9-point q-mesh): 9.7 h on 60 vCPUs (Intel Xeon).", "Together these used 619 vCPU-hours."]}}